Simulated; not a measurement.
{"formula": "Hf2W2C3", "space_group": "C2/m", "property": "relaxed structure and formation energy", "method": {"name": "r²SCAN", "program": "dft", "known_error": "On alloys and other crystals with few anions or none in our tests, it missed measured formation enthalpies by 0.05 eV per atom and volumes by 1.5% on average. Its competing phases and elements may have used any of our builds. Put on one zero, their energies agreed within 0.13 meV per atom in nine of ten, but about one magnetic run in fifty ended in another state."}, "notes": ["A learned potential took the relaxation's first steps, and DFT finished it. No distortion of lower symmetry was looked for, except any that an order of spins or orbitals brings, so the crystal may be unstable against one.", "The values with spin–orbit coupling rest on a further run, with no atom moved. All the others leave it out.", "The hull is built from a list of measured and predicted phases of these elements, in the same method. Most of those were relaxed by a learned potential and then loosely by DFT, which in a few left the potential's cell as it was.", "In our tests the cohesive energies of 22 transition metals missed by 0.4 eV per atom on average, and a compound carries its elements' errors in proportion.", "The states at the Fermi level are averaged over about 0.1 eV.", "A label such as C1 counts that element's sites, in the structure's order.", "The formation energy is relative to hcp Hf, bcc W and graphite.", "Our list of phases has no other structure of this formula, so none was compared."], "values": {"formation_energy_eV_per_atom": -0.584, "energy_above_hull_meV_per_atom": 87, "cohesive_energy_eV_per_atom": 7.94, "band_gap_eV": 0.0, "states_at_fermi_level_per_eV_per_atom": 0.37, "unenhanced_sommerfeld_coefficient_mJ_per_K2_per_mol_of_atoms": 0.86, "density_g_per_cm3": 14.14, "volume_Å3_per_atom": 12.76, "magnetic_order": "none", "formation_energy_with_spin_orbit_eV_per_atom": -0.577, "band_gap_with_spin_orbit_eV": 0.0, "states_at_fermi_level_with_spin_orbit_per_eV_per_atom": 0.34, "dimensions_of_bonding": 3, "is_polar": false, "nearest_neighbours_Å": {"W–C": 2.06, "Hf–C": 2.25}, "neighbours": {"Hf": "5 C (1 at 2.25, 2 at 2.29 and 2 at 2.33 Å), 7 W at 3.07 to 3.24 Å and 5 Hf (2 at 3.16, 2 at 3.30 and 1 at 3.43 Å)", "W": "4 C (1 at 2.06, 2 at 2.12 and 1 at 2.16 Å), 4 W (2 at 2.86 and 2 at 3.16 Å) and 7 Hf at 3.07 to 3.24 Å", "C1": "2 W at 2.06 Å (180° apart) and 4 Hf at 2.33 Å", "C2": "3 W (2 at 2.12 and 1 at 2.16 Å) and 3 Hf (1 at 2.25 and 2 at 2.29 Å)"}, "lowest_mixture_of_other_formulas": [{"formula": "HfC", "space_group": "Fm-3m", "share_of_atoms": 0.571, "formation_energy_eV_per_atom": -1.086, "structure_is_from": "the Materials Project"}, {"formula": "WC", "space_group": "P-6m2", "share_of_atoms": 0.286, "formation_energy_eV_per_atom": -0.177, "structure_is_from": "the Materials Project"}, {"formula": "W", "share_of_atoms": 0.143}], "energy_above_that_mixture_meV_per_atom": 87}, "structure": {"cell": {"a": 10.859, "b": 3.165, "c": 5.449, "beta": 107.43}, "sites": [["Hf", "4i", 0.3843, 0, 0.1554], ["W", "4i", 0.1454, 0, 0.3457], ["C", "2a", 0, 0, 0], ["C", "4i", 0.2478, 0, 0.7523]], "relaxed_in": "r²SCAN", "before_relaxation": {"source": "a calculated one from the Alexandria database", "space_group": "C2/m", "cell": {"a": 10.738, "b": 3.181, "c": 5.437, "beta": 105.18}, "sites": [["Hf", "4i", 0.3812, 0, 0.147], ["W", "4i", 0.1399, 0, 0.3527], ["C", "2a", 0, 0, 0], ["C", "4i", 0.2506, 0, 0.7504]]}}, "notes_on_the_results": {"notes": ["Through its 5 C, Hf shares edges with 5 Hf and 3 W, and corners with 2 Hf (Hf–C–Hf 180°) and 7 W. Through its 4 C, W shares edges with 3 Hf and 2 W, and corners with 7 Hf and 3 W (W–C–W 96 to 180°).", "No lower state came from starting with parallel or opposed spins."]}, "run_times": {"relaxation_and_ground_state": ["The learned potential PET-MAD, first guess at the structure, which DFT may not use (7 atoms): 14 s on 4 vCPUs (AMD EPYC).", "r²SCAN single point, 7 runs (7 atoms): from 9 s (432 k-points, light settings) to 25 s (432 k-points, spin-polarised, light settings) on 4 vCPUs, summing to 1.9 min.", "r²SCAN single point, 5 runs: from 9 s (7 atoms, 1,024 k-points) to 21 s (14 atoms, 216 k-points, spin-polarised, light settings) on 16 vCPUs (AMD EPYC), summing to 72 s.", "r²SCAN relaxation (7 atoms, 432 k-points, 9 steps): 16 s on 16 vCPUs (AMD EPYC).", "r²SCAN single point with band energies (7 atoms, 525 k-points, bands at 652 k-points): 16 s on 16 vCPUs (AMD EPYC).", "r²SCAN single point with density of states (7 atoms, 225 k-points, 1,800-point k-mesh for the density of states): 9 s on 16 vCPUs (AMD EPYC).", "r²SCAN+SOC single point with density of states (7 atoms, 225 k-points, 1,800-point k-mesh for the density of states): 23 s on 16 vCPUs (AMD EPYC).", "Together these used 45 vCPU-minutes."]}}